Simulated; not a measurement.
{"series": "Zn on Mo's site in different crystals", "what_changes": "the host, in order of its band gap", "about": "These values are gathered from the members' own records, and the series may have further members that aren't given here. A pair of members is compared in the methods that have both. The methods disagree on it if two put it in opposite orders, each by more than any stated margin, and it's otherwise too close to tell if one is within that margin. Signs are counted likewise. A percentage is null where the mean size is within the margin. Agreement between methods doesn't show that they're right.", "quantities": [{"quantity": "the acceptor level, at which it turns negative, in eV above the valence-band top", "methods_and_checks": ["Each member is one guest atom in a supercell at one k-point, corrected for the cell's size, and usually by a larger cell in r²SCAN, which in narrow gaps has four. With VASP its structures were searched for in PBEsol and relaxed in r²SCAN, with rVV10 where that is named. The hybrids HSE06 and DD-RSH-CAM, in our DFT code, start mainly from those and from each other's, and r²SCAN's levels are set against HSE06's band edges, so the three aren't independent. Spin–orbit coupling is left out. Where an element has several sites, members may be on different ones. A value that isn't settled is left out, and the members' own records have further doubts. On 104 measured levels r²SCAN was 14% of the gap off on average, which passed our mark. It missed on 3d metals on a site and in Ge. On 105 measured levels HSE06 was 13% of the gap off on average, which passed our mark. It missed on 3d metals on a site, on interstitials and in Ge. On 98 measured levels DD-RSH-CAM was 16% of the gap off on average, which passed our mark. It missed on 3d metals on a site, on interstitials, in Ge, on single acceptors, on interstitial hydrogen and on 3d metals. The tests of the method as it's run here weren't blind: the calculation, and our rules for which values count, were refined after results on those cases had been seen, though nothing was fitted to them. In earlier blind tests against measurement, all three passed our mark on hydrogen and missed it on single donors, and r²SCAN passed it on 3d metals and missed it on single acceptors. A level in the gap is never negative, so the tally of signs says nothing here."], "members": [{"member": "MoSe2 (P6_3/mmc)", "note": "It is (+1/−1) in each method.", "r²SCAN+rVV10": 0.17, "HSE06": 0.09, "DD-RSH-CAM": 0.08}, {"member": "MoS2 (P6_3/mmc)", "r²SCAN+rVV10": 0.36, "HSE06": 0.16, "DD-RSH-CAM": 0.18}, {"member": "MoS2 (R3m)", "r²SCAN+rVV10": 0.32, "HSE06": 0.14, "DD-RSH-CAM": 0.15}], "agreement": {"margin": 0.05, "all methods": {"on_each_member's_sign": {"agree": 3, "disagree": 0}, "on_each_pair's_order": {"agree": 1, "disagree": 0, "too_close_to_tell": 2}}, "HSE06 against r²SCAN+rVV10": {"on_each_member's_sign": {"agree": 3, "disagree": 0}, "on_each_pair's_order": {"agree": 1, "disagree": 0, "too_close_to_tell": 2}, "mean_difference": -0.153, "mean_absolute_difference_as_percent_of_the_mean_size": 54.1, "mean_absolute_difference_in_changes_between_members_as_percent_of_their_mean_size": 63.2}, "DD-RSH-CAM against r²SCAN+rVV10": {"on_each_member's_sign": {"agree": 3, "disagree": 0}, "on_each_pair's_order": {"agree": 2, "disagree": 0, "too_close_to_tell": 1}, "mean_difference": -0.147, "mean_absolute_difference_as_percent_of_the_mean_size": 51.8, "mean_absolute_difference_in_changes_between_members_as_percent_of_their_mean_size": 47.4}}}, {"quantity": "formation energy from the elements at 0 K, with the Fermi level in mid-gap, in eV", "methods_and_checks": ["The guest comes from its element at 0 K, and any atom that it replaces returns to its own, so no compound limits their chemical potentials. The Fermi level is in the middle of HSE06's gap, and each method has its own lowest charge there. The elements have r²SCAN's structures and magnetic orders in each method, but for weak moments and moves worth under 0.05 eV, and any change that r²SCAN found in a larger supercell is added in each. Unless it's noted otherwise, the r²SCAN and rev-vdW-DF2 values are VASP's, shifted by our DFT code's difference from it on single points in r²SCAN. The HSE06 value comes from the same code and supercells as its levels, with no dispersion forces. The rev-vdW-DF2 value comes from single points in VASP on r²SCAN's structures and spins, at each charge within 0.5 eV of the lowest in r²SCAN. HSE06's and rev-vdW-DF2's formation energies haven't been checked against measurements."], "members": [{"member": "MoSe2 (P6_3/mmc)", "note": "HSE06's value rests on elemental Mo, and a hybrid is poorly suited to a metal with partly filled d bands.", "r²SCAN+rVV10": 4.06, "HSE06": 4.14, "rev-vdW-DF2": 4.1}, {"member": "MoS2 (P6_3/mmc)", "note": "HSE06's value rests on elemental Mo, and a hybrid is poorly suited to a metal with partly filled d bands.", "r²SCAN+rVV10": 4.91, "HSE06": 5.1, "rev-vdW-DF2": 4.82}, {"member": "MoS2 (R3m)", "note": "HSE06's value rests on elemental Mo, and a hybrid is poorly suited to a metal with partly filled d bands.", "r²SCAN+rVV10": 4.94, "HSE06": 5.11, "rev-vdW-DF2": 5.0}], "agreement": {"margin": 0.1, "all methods": {"on_each_member's_sign": {"agree": 3, "disagree": 0}, "on_each_pair's_order": {"agree": 2, "disagree": 0, "too_close_to_tell": 1}}, "HSE06 against r²SCAN+rVV10": {"on_each_member's_sign": {"agree": 3, "disagree": 0}, "on_each_pair's_order": {"agree": 2, "disagree": 0, "too_close_to_tell": 1}, "mean_difference": 0.147, "mean_absolute_difference_as_percent_of_the_mean_size": 3.2, "mean_absolute_difference_in_changes_between_members_as_percent_of_their_mean_size": 12.5}, "rev-vdW-DF2 against r²SCAN+rVV10": {"on_each_member's_sign": {"agree": 3, "disagree": 0}, "on_each_pair's_order": {"agree": 2, "disagree": 0, "too_close_to_tell": 1}, "mean_difference": 0.00333, "mean_absolute_difference_as_percent_of_the_mean_size": 1.4, "mean_absolute_difference_in_changes_between_members_as_percent_of_their_mean_size": 17.0}}}]}